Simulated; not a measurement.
{"film": "amorphous In–Ga–Zn oxide (In:Ga:Zn = 3:1:1)", "defect": "an oxygen vacancy", "series": "Oxygen vacancies in amorphous In–Ga–Zn oxide (In:Ga:Zn = 3:1:1), from site to site", "method": "Plane-wave PAW DFT in our DFT code, at the one k-point (¼, ¼, ¼) and at the film's own fixed lattice. r²SCAN found the structures, with the middle of a smooth cutoff at 330 eV in the searches and then at 540 eV. HSE06, DD-PBE0 and HISS are single points at those structures, at 510 eV. DD-PBE0 has 1/ε∞ = 0.26 of exact exchange, by the film's calculated ε∞, and HISS is a double range-separated hybrid. An even number of electrons was relaxed without spin, and then tested for a lower magnetic state in r²SCAN, but in the hybrids only at saddles with a narrow gap. \"HSE06, relaxed\" is no single point, but has each structure converged again in HSE06. At each charge DFT relaxed starting structures about the site, and for a full shell that stayed there a learned potential proposed more. The lowest form at the site was taken, which needn't be the lowest in the cell. Where hops were searched, it then settled, step by step, into any lower minimum that it reaches with its electrons kept, either over less than 0.2 eV or, if that minimum is no hop away, by a way no higher than its lowest hop. Values are for the settled form unless they say otherwise. A vacancy lies at that O site of the perfect film which is left over when all O are matched to those by the least movement, so it can move while trapped electrons stay on some of the same metals. An ionised one often settles at another site, and its main level then includes that move. Annealing, which wasn't done, would let an ionised one find lower sites and the glass close up further about it, and so raise its levels. A formation energy has the Fermi level at the conduction edge, counts O from ½O₂ and H from ½H₂ at rest, and has Kumagai and Oba's correction for a charge's images. A level (q/q′) is the Fermi level at which those charges tie. Levels are counted from the same method's conduction edge in the perfect cell, with its atoms at rest, so a negative one is in the gap and a positive one in the band. That edge is at Γ, from a 2×2×2 mesh. Electrons that spread over more than a quarter of the atoms are the band's, and give no value. Atoms' shares and charges, lengths and harmonic wavenumbers are r²SCAN's. A free energy adds the ideal gas and three modes for each atom that comes or goes, and no other change in the film's vibrations or edges. To see whether the glass itself had relaxed, each full shell's form was undone, with any missing O put back in the best of up to 25 holes. A form one hop away wasn't, and may include such a gain. It's the end of one of the lowest few hops, and others may end lower. In, Ga and Zn count as bonded to O within 2.65, 2.35 and 2.5 Å, and to H within 2.45, 2.2 and 2.25. A bond to O is broken or made if it passes that by 0.15 Å on both sides. Coordinates are in Å from the O, the vacant site, the H or the middle of two H.", "film's_making": "The film is modelled by 8 cubic, periodic and stoichiometric cells of 168 atoms, with no surface and no hydrogen of their own. A learned potential cooled each from a melt, at 10 K/ps from 1,900 to 700 K, at no pressure. r²SCAN relaxed the cells to zero pressure, though a cube keeps a shear stress of about 1 GPa, and aged them: it put a vacancy (neutral, and +2) or a proton at each O, or a hydride beside each metal atom, relaxed, undid that and relaxed again, and kept any form that was over 0.04 eV lower with no O–O or metal–metal bond. A wider search can still find lower ones. A sputtered or ALD film isn't made so, and its structure may differ.", "known_errors": "At 34 sites r²SCAN's search was repeated with twice the effort and another seed. Of their 60 forms, 49 kept their energy within 0.05 eV. Seven came out lower, by up to 0.4 eV (about 30% of r²SCAN's gap), and four higher, by up to 0.75. Forms in five compositions were relaxed again in cells eight times as large, in r²SCAN at the lower cutoff and with no new search. Some bare vacancies then gave their electrons to the band, and fell by 0.4 to 1.5 eV (30% of r²SCAN's gap or more), so the small cell can hold forms that a film wouldn't. They were all three neutral ones whose filled level lay within 0.3 eV of the conduction edge, three of 13 from there to 0.7, and seven of nine at +1 within 0.6, but none of 13 deeper forms. With electrons kept at the defect, 39 levels moved by 0.05 eV (root mean square; 4% of that gap), and 81 formation energies by 0.06, but 20 others, in which more than five atoms move over 0.5 Å, by 0.18 (15%). At the same structures, 16 r²SCAN levels differed in VASP by 0.04 eV, and 40 formation energies by 0.07 (root mean squares; 3 and 5% of the gap). From each method's conduction edge, 29 levels lay on average 0.57 eV higher in r²SCAN than in the RPA with G₀W₀'s edge, and 0.40 higher in HSE06 (19 and 14% of G₀W₀'s gap). DD-PBE0's and HISS's differed from the RPA's by 2 and 5% of it (root mean squares), though their gaps are 17% wider. Where the ionised vacancy barely stays at its site, how far it settles depends on the search. ", "lab_check": "We found no measured thermodynamic level or formation energy of this defect in an amorphous film, so those and their trends with composition are unchecked. In crystalline ZnO, each method makes the vacancy deep, with no stable +1 charge, as is observed. Its filled level's depth there was 32% (1.0 eV) less than its absorption peak's energy in HSE06, which misses our bar of 0.8 eV, and 9 to 11% less in DD-PBE0 and HISS. With no bar set, 53 neutral vacancies' filled levels in amorphous InGaZnO₄ were compared with the mean optical depths of states in two sorts of transistor, which were put down to vacancies only by comparison with DFT. On average HSE06's were 17 and 31% too shallow, DD-PBE0's 36 and 13% too deep, and HISS's within 15%. HSE06's gap of amorphous InGaZnO₄ is 21% under measured ones, and DD-PBE0's and HISS's are 8 to 9% over.", "cell": {"atoms": "In42 Ga14 Zn14 O98", "side_Å": 12.91, "film's_density_g/cm³": 6.27}, "site": "cell 2, site 159 (In2Zn2), an O that was chosen at random, apart from its cell's others", "that_O_in_the_perfect_film": {"its_metals_(and_how_many_O_each_has)": "Zn at 2.00 Å (4 O), Zn at 2.06 Å (4 O), In at 2.12 Å (5 O), In at 2.21 Å (6 O)", "Bader_charge_e": -1.29, "electron's_potential_energy_over_the_mean_at_O_eV": -0.01, "atoms_within_3.5_Å_xyz": "O 0.00 0.00 0.00; Zn 1.88 0.67 0.09; Zn -0.27 -1.80 -0.97; In -0.38 -0.47 2.04; In -1.26 1.17 -1.38; O -1.97 -0.85 -1.57; O 2.50 -1.19 0.47; O -2.61 1.32 0.34; O 1.46 0.24 2.71; Zn -3.03 -0.76 0.20; O -2.21 -1.37 1.87; O 1.78 2.70 0.41; O 0.01 0.78 -3.19; O 1.02 -2.15 -2.38; O 2.72 1.07 -1.68; O -0.27 3.02 -1.65"}, "cell's_gap_eV": {"r²SCAN": 1.07, "HSE06": 2.12, "DD-PBE0": 2.9, "HISS": 3.01, "HSE06, relaxed": 2.19}, "calculated_static_permittivity_in_the_correction": 13.9, "charges": [{"charge": "+2", "starting_structures": "30, of which 7 went to another place or bonding", "film's_change": {"furthest_move": "O by 1.31 Å", "move_over_0.5_Å": "2 O and 1 Zn", "bonds_broken": "2 In–O", "bonds_made": "2 In–O"}, "atoms_within_3.5_Å_xyz": "O -1.40 0.82 0.50; In -0.52 -0.40 2.15; In -1.27 1.17 -1.56; Zn 2.21 0.79 0.21; O -1.82 -0.91 -1.59; O 2.45 -1.06 0.42; Zn -0.46 -2.33 -1.45; O 1.35 0.28 2.66; Zn -2.90 -0.88 0.20; O 1.82 2.66 0.46; O 0.05 0.77 -3.20; O -2.25 -1.41 1.98; O 2.70 1.10 -1.70; O -0.23 3.01 -1.66; O 1.08 -2.20 -2.47", "formation_energy_eV": {"r²SCAN": 3.2, "HSE06": 3.37, "DD-PBE0": 4.07, "HISS": 4.51, "HSE06, relaxed": 3.45}, "of_which_the_images'_correction_in_r²SCAN_eV": 0.36, "a_lower_form_one_hop_away": {"hop": "the vacancy moves", "barrier_in_r²SCAN_eV": 0.6, "formation_energy_eV": {"r²SCAN": 2.28, "HSE06": 2.36, "DD-PBE0": 3.05, "HISS": 3.34, "HSE06, relaxed": 2.41}}}, {"charge": "+1", "starting_structures": "6, of which 6 gave electrons to the conduction band", "no_form": "r²SCAN found none here, and the hybrids weren't tried."}, {"charge": "0", "starting_structures": "39, of which 9 gave electrons to the conduction band", "trapped_electrons": {"of_the_highest_filled_level": "In with 4 O has 21% (and gains 0.74 e), Zn with 3 O has 9% (and gains 0.18 e), Zn with 3 O has 7% (and gains 0.16 e)", "closest_of_those_metals": "In–Zn at 2.93 Å, against 3.19 in the perfect film"}, "film's_change": {"furthest_move": "O by 0.62 Å", "move_over_0.5_Å": "1 O", "bonds_broken": "1 In–O", "bonds_made": "1 In–O"}, "atoms_within_3.5_Å_xyz": "In -0.37 -0.38 1.69; Zn 1.88 0.62 0.10; Zn -0.23 -1.84 -0.89; In -1.42 1.23 -1.52; O -1.88 -0.84 -1.52; O 2.43 -1.24 0.38; O -2.57 1.31 0.32; O 1.46 0.24 2.65; O 1.71 2.60 0.44; Zn -3.04 -0.78 0.29; O 2.61 1.07 -1.69; O -2.23 -1.34 2.02; O -0.06 0.78 -3.22; O 1.02 -2.15 -2.33; O -0.31 3.02 -1.65; O -1.24 1.08 3.04", "trapped_electrons'_Kohn–Sham_level_eV": {"r²SCAN": -0.33, "HSE06": -0.81, "DD-PBE0": -1.52, "HISS": -1.25, "HSE06, relaxed": -0.99}, "formation_energy_eV": {"r²SCAN": 4.0, "HSE06": 3.78, "DD-PBE0": 3.83, "HISS": 4.33, "HSE06, relaxed": 3.72}}], "level_(+2/0)_from_the_conduction_edge_eV": {"r²SCAN": 0.4, "HSE06": 0.21, "DD-PBE0": -0.12, "HISS": -0.09, "HSE06, relaxed": 0.13}, "that_level_with_the_lower_forms_one_hop_away_eV": {"r²SCAN": 0.86, "HSE06": 0.71, "DD-PBE0": 0.39, "HISS": 0.5, "HSE06, relaxed": 0.65}, "stable_charge_at_the_conduction_edge,_before_any_hop": {"r²SCAN": "+2", "HSE06": "+2", "DD-PBE0": "0", "HISS": "0", "HSE06, relaxed": "+2"}, "those_methods_agree_on_it": false, "repeats": [{"method": "Exact exchange with RPA correlation in our DFT code, on r²SCAN's orbitals, with a screening cutoff of 200 eV and at the same k-point and structures. The program warns of so coarse a mesh, but in one InGaZnO₄ cell a 2×2×2 one moved a level and two barriers by under 0.01 eV (about 1% of a barrier). The gap and the edge are G₀W₀'s, on r²SCAN, with a 2×2×2 mesh and a screening cutoff of 100 eV, and the images' correction is r²SCAN's.", "cell's_gap_eV": 2.48, "level_(+2/0)_from_the_conduction_edge_eV": -0.08}], "notes": ["In DD-PBE0 and HISS, the other charge is the stable one after that hop."], "note_on_the_runs": "A run of rough relaxations has up to four, with the time of all and the steps of the longest.", "run_times": ["rough r²SCAN relaxations of a search, in our DFT code, 23 runs (167 to 168 atoms): 69 to 446 s each on 8 vCPUs (AMD EPYC).", "relaxations with a learned potential, and not DFT, 2 runs (167 atoms): 9 to 15 s each on one shared H100.", "r²SCAN relaxation and single point, in our DFT code, 4 runs (167 to 168 atoms): 220 to 272 s each on 8 vCPUs (AMD EPYC).", "single points in HSE06, DD-PBE0, HISS, with the search for lower states, in our DFT code, 3 runs (167 to 168 atoms): 37 to 60 s each on one H200.", "HSE06 relaxation and single point, in our DFT code, 3 runs (167 to 168 atoms): 27 to 29 s each on one H200.", "rough r²SCAN relaxations of a search, in our DFT code, 4 runs (167 to 168 atoms): 108 to 559 s each on 4 vCPUs (AMD EPYC, Intel Xeon).", "the molecule O₂ in each method, in our DFT code (2 atoms): 46 s on one H200.", "r²SCAN force constants by finite differences, in our DFT code (168 atoms): 233 s on 8 vCPUs (AMD EPYC).", "single point with r²SCAN, then GW, in our DFT code (168 atoms): 48 s on one H200.", "single point with r²SCAN, then the RPA, in our DFT code, 2 runs (167 atoms): 88 to 97 s each on one H200.", "r²SCAN relaxation and single point, in our DFT code (168 atoms): 20 s on one H200.", "single points in r²SCAN, HSE06, DD-PBE0, HISS, with the search for lower states, in our DFT code (168 atoms): 138 s on one H200.", "single points in HSE06, with the search for lower states, in our DFT code (168 atoms): 41 s on one H200."]}